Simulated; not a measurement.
{"formula": "MgNb2V2O8", "space_group": "C2", "property": "refractive index and optical absorption", "method": {"name": "r²SCAN+U by independent particles, moved to HSE06's gap, without excitons, local fields, phonons or spin–orbit coupling", "program": "dft", "known_error": "We have no test on magnets, and in our tests on 54 other crystals with direct gaps over 1.2 eV, it missed the refractive index measured below the gap by 3% on average."}, "notes": ["In a magnet one shift for all transitions is crude, and those within an ion's own shell, which colour many such crystals, are missing.", "HSE06 can hold up moments and open a false gap in a compound that is really a metal, as many with one d electron or a mixed valence are.", "The onsets share the error of HSE06's gap. In our tests on seven magnetic oxides of Ti or V, HSE06's gap was 0.9 to 2.2 eV wider than the measured one.", "The remaining notes are on the crystal's structure and ground state.", "In our tests on oxides, the gap in r²SCAN with a U missed measured ones by 0.5 eV on average, and was about as often too wide as too narrow.", "r²SCAN+U can choose the wrong magnetic order, or give one to a crystal that really has none."], "structure": {"cell": {"a": 6.096, "b": 13.91, "c": 4.903, "beta": 126.67}, "sites": [["Mg", "2a", 0, 0, 0], ["Nb", "2a", 0, 0.6714, 0], ["Nb", "2b", 0, 0.8417, 0.5], ["V", "2a", 0, 0.2009, 0], ["V", "2b", 0, 0.3255, 0.5], ["O", "4c", 0.2005, 0.9256, 0.4281], ["O", "4c", 0.231, 0.7211, 0.4686], ["O", "4c", 0.2479, 0.5938, 0.9977], ["O", "4c", 0.2391, 0.8, 0.976]], "relaxed_in": "r²SCAN+U (U = 1 eV on V)", "starting_structure": "a calculated one from the Materials Project"}, "values": {"refractive_index_at_long_wavelengths": 2.22, "electronic_permittivity": 4.91, "refractive_index_at_589_nm": 2.64, "refractive_index_at_589_nm_by_polarisation": {"along b": 2.15, "nearly perpendicular to the ab plane": 2.66, "at 6° from a": 3.03}, "birefringence_at_long_wavelengths": 0.372, "birefringence_at_589_nm": 0.881, "abbe_number": null, "onset_of_direct_absorption_at_1_per_μm_eV": 2.21, "onset_above_band_gap_eV": 0.05, "onset_of_direct_absorption_at_10_per_μm_eV": 2.29, "direct_absorption_at_589_nm_per_μm": 0, "efficiency_of_an_ideal_solar_cell_0.5_μm_thick_by_direct_absorption_percent": 17.5}, "ground_state": {"method": "r²SCAN+U", "program": "dft", "energy_above_hull_meV_per_atom": 72, "magnetic_order": "antiferromagnetic"}, "notes_on_the_results": {"notes": ["Every transition is moved up by 0.79 eV, which makes the least direct gap 2.21 eV, as in HSE06. The band gap in HSE06 is 2.16 eV, and without phonons nothing is absorbed between the two.", "The transition across r²SCAN+U's least direct gap is weak: its Kane energy 2|p|²/m is 0.02 eV, as a mean over polarisations. No transition at that point up to 3.0 eV higher has a mean Kane energy of 1 eV. But absorption is strong just above that gap, so the transition across the least direct gap doesn't describe the edge.", "The polarisations' onsets lie close together: their spread, from where one reaches 1 per μm to where all do, is 0.03 eV.", "Up to 9 eV, the mean ε₂, smoothed by 0.1 eV, has peaks of 4.4 at 2.8 eV and 6.0 at 6.6 eV.", "The mean index rises by 0.1721 from 656 to 486 nm, for an Abbe number of 9.6, which doesn't count, since the crystal absorbs at or near those wavelengths.", "Sunlight (AM1.5G) offers 11.4 mA/cm² above the band gap of 2.16 eV, of which a film 500 nm thick on a mirror, with no reflection at its front, absorbs 10.3 by direct transitions. With only the radiative loss of a perfect absorber with that gap, a film's efficiency would be 17.5%."]}, "run_times": {"this_property": ["HSE06 single point with band energies (26 atoms, 30 k-points, bands at 13 k-points, spin-polarised): 2.8 min on 16 vCPUs (AMD EPYC).", "r²SCAN+U single point with independent-particle optics (26 atoms, 120 k-points, 60-point k-mesh for the optics, 224 bands, k·p interpolation between the k-points, spin-polarised): 3.3 min on 16 vCPUs (AMD EPYC).", "r²SCAN+U single point with independent-particle optics (26 atoms, 120 k-points, 1 k-point for the optics, 73 empty bands, spin-polarised): 2.8 min on 16 vCPUs (AMD EPYC).", "Together these used 2.4 vCPU-hours."]}}